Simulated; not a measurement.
{"formula": "Hf2FeNi", "space_group": "P4/mmm", "property": "optical response and colour of a metal", "method": {"name": "r²SCAN", "program": "dft", "known_error": "In our tests on 21 metals, its reflectance near 633 nm missed the measured one by 4 percentage points in the median, but by 19 to 28 in copper, TiN and AuAl₂, and in an earlier test by 38 in VN."}, "notes": ["The spectrum is that of independent particles, without local fields or spin–orbit coupling. The free electrons' damping isn't calculated, but taken as 0.1 eV. The transitions between bands are smeared by 0.1 eV, and their lifetimes, which would smooth peaks and dips, are left out.", "A reflectance is a flat surface's at normal incidence, and the colour is that of its mirror reflection in daylight. They and ε are means over polarisations. The film is free-standing and has that mean ε, and the sunlight is AM1.5G. The sphere is far smaller than the wavelength, and a value for a range is a mean over photon energy. The dip is the lowest clear local minimum from 390 to 750 nm, and its place is only rough.", "These are the figures of the magnetic order that is given, and can change much with that order. The plasma energy and colour can be far off if the moments are false.", "The lowest plasmon is taken as the first energy at which ε₁ rises through zero with an ε₂ under 2, or under 5 if that zero is sharp. The strongest peak of energy loss can lie far higher. Over 8 eV ε₁ often grazes zero, so the plasmon can be many eV wide, and another zero could have counted. Its energy hasn't been tested against measurement.", "The remaining notes are on the crystal's structure and ground state.", "r²SCAN puts the magnetic metals Cr, Fe and Co too low in energy beside many of their compounds, so one that has been made can seem unstable, most of all where that element is among its competing phases.", "r²SCAN can give a metal moments that are too large, or that the real one lacks, and can choose the wrong order."], "values": {"unscreened_plasma_energy_of_free_electrons_eV": 5.07, "least_unscreened_plasma_energy_over_polarisations_eV": 4.81, "polarisation_of_plasmon_and_onset": "none, as they are those of the mean ε", "lowest_plasmon_eV": 18.52, "interband_onset_eV": null, "reflectance_percent": {"450 nm": 42, "550 nm": 48, "633 nm": 46, "650 nm": 46}, "permittivity_at_633_nm": {"ε1": 3.8, "ε2": 15}, "dip_in_reflectance": {"wavelength_nm": 440, "reflectance_percent": 42}, "interband_ε2": {"0.5 eV": 45, "0.75 eV": 24, "1 eV": 22, "1.25 eV": 21, "1.5 eV": 16, "2 eV": 15, "3 eV": 14, "5 eV": 12}, "colour_CIELAB": {"L*": 74, "a*": -3, "b*": 4, "C*": 5}, "sunlight_absorbed_by_an_opaque_piece_percent": 45, "daylight_through_a_10_nm_film_percent": 28, "width_of_hyperbolic_range_eV": 0.0, "absorption_of_a_small_sphere_in_water_um2_per_um3": {"400 to 700 nm": 15, "700 to 1350 nm": 7.3}, "mean_interband_ε2_from_800_to_2500_nm": 23}, "structure": {"cell": {"a": 3.178, "c": 6.249}, "sites": [["Hf", "2g", 0, 0, 0.2463], ["Fe", "1c", 0.5, 0.5, 0], ["Ni", "1d", 0.5, 0.5, 0.5]], "relaxed_in": "r²SCAN", "starting_structure": "a calculated one from the Alexandria database"}, "ground_state": {"method": "r²SCAN", "program": "dft", "energy_above_hull_meV_per_atom": 67, "magnetic_order": "ferromagnetic"}, "notes_on_the_results": {"notes": ["The free electrons' plasma energy is 5.07 eV (5.2 across c and 4.8 along c). The mean ε₁ first rises through zero at 1.68 eV, but with an ε₂ of 15 that is too damped to count as a plasmon. The lowest zero that is sharp, or has little loss, is the plasmon at 18.52 eV.", "The mean ε₂ of the transitions between bands is already over 1 at 0.3 eV, the lowest energy that is looked at, so no onset is given. A clear window, in which it stays under 1 just above the plasmon, is looked for only where the plasmon lies under 5 eV.", "At 633 nm, depending on the polarisation, it reflects 47% across c and 44% along c, a contrast of 3 points.", "The absorption of a small sphere of it in water has no strong, clear peak between 0.5 and 5 eV, but rises to 43 μm² per μm³ by 5 eV. The sphere's plasmon needs ε₁ near −3.5 and a small ε₂.", "From 3.76 eV to 4.02 eV, ε₁ is negative for one polarisation and positive for another, and that is the widest of several such stretches. But to count as hyperbolic it has to be larger in size than ε₂ in both, and no such range is 0.05 eV wide. Within that stretch it comes nearest at 3.88 eV, where ε is 1.0 + 14i across c and −1.1 + 14i along c."]}, "run_times": {"this_property": ["r²SCAN single point with independent-particle optics (4 atoms, 3,600 k-points, 1,800-point k-mesh for the optics, 86 bands, k·p interpolation between the k-points, spin-polarised): 1.9 min on 4 vCPUs (AMD EPYC)."]}}